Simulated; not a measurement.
{"formula": "Bi4Te5S", "space_group": "Cm", "property": "Pockels effect", "method": {"name": "r²SCAN perturbation theory for χ⁽²⁾, the Raman tensors and the Born charges, and r²SCAN+rVV10 finite displacements for the vibrations at Γ, in a clamped cell at 0 K and at low optical frequency", "program": "The DFT code, with our own scripts for combining those by Veithen, Gonze and Ghosez's formula", "known_error": "The error of these figures isn't known, since our tests against measurement counted no such run."}, "notes": ["Where a cation has a lone pair, as Pb, Bi and Sn can, r²SCAN can greatly overstate the polar distortion, as it did in PbTiO₃ and Sn₂P₂S₆.", "The remaining notes are on the crystal's structure and ground state.", "Without spin–orbit coupling, the gap in r²SCAN+rVV10 of a compound of Pb, Bi or Po can be far wider than the real one, as it is in PbTe and Bi₂Te₃.", "With spin–orbit coupling a gap in r²SCAN+rVV10 is usually too narrow, so it needn't be nearer the real one than the gap without."], "caution": "Some of these results are doubtful; see the notes after them.", "values": {"largest_r_pm_per_V": null, "largest_n3r_pm_per_V": null, "largest_n3r_over_the_permittivity_along_the_field_pm_per_V": null}, "structure": {"cell": {"a": 20.866, "b": 4.335, "c": 7.49, "beta": 97.09}, "sites": [["Bi", "2a", 0, 0, 0], ["Bi", "2a", 0.2017, 0, 0.4103], ["Bi", "2a", 0.4974, 0, 0.5204], ["Bi", "2a", 0.6968, 0, 0.9108], ["Te", "2a", 0.0997, 0, 0.7068], ["Te", "2a", 0.2827, 0, 0.0997], ["Te", "2a", 0.5962, 0, 0.21], ["Te", "2a", 0.7838, 0, 0.6107], ["Te", "2a", 0.9161, 0, 0.3146], ["S", "2a", 0.4359, 0, 0.8204]], "relaxed_in": "r²SCAN+rVV10", "starting_structure": "a calculated one, made by putting other elements into a structure from the Materials Project or the Crystallography Open Database and relaxing it with the learned potential PET-OMat"}, "ground_state": {"method": "r²SCAN+rVV10", "program": "dft", "energy_above_hull_meV_per_atom": 28, "magnetic_order": "none"}, "notes_on_the_results": {"notes": ["This run failed a check, so its figures are only in these notes, as calculated, and aren't given as values. In r²SCAN+rVV10 the least direct gap is only 0.67 eV, under our limit of 0.7 eV, below which a response of third order depends strongly on the gap, and may not be converged.", "The electrons' response keeps r²SCAN's own gap, which is about 0.7 eV on its k-mesh, though a mesh can miss the band edges. The cell is clamped, as above its acoustic resonances, so the part that a piezoelectric strain adds is left out.", "r in pm/V, with its electrons' and its ions' parts in brackets, and x along a, y along b and z normal to both: r₁₁ = −4.25 (−1.72, −2.54), r₆₂ = −2.83 (−1.95, −0.88), r₅₃ = −2.10 (−1.48, −0.62), r₄₂ = +1.61 (−1.93, +3.54), r₂₁ = −1.44 (−1.20, −0.24), r₂₃ = +0.92 (−1.80, +2.72), and the other independent entries are smaller.", "The largest coefficient for any polarisation of the light and direction of the field is 4.45 pm/V, for light polarised at θ = 74° from z and φ = 0° from x, and a field at θ = 74° from z and φ = 0° from x. The clamped permittivity along that field is 23.1.", "Of that coefficient, taken as positive, the electrons give +2.04 pm/V and the ions +2.41. The ions' largest parts come from the vibrations at 64 cm⁻¹ (+2.55 pm/V, with its kinetic energy 49% on Bi and 47% on Te), 147 cm⁻¹ (−1.60 pm/V, with 55% on Te and 44% on Bi) and 136 cm⁻¹ (+1.20 pm/V, with 50% on Te and 50% on Bi).", "The electrons' refractive index n at low frequency is 4.062 for light polarised at θ = 84° from z and φ = 0° from x; 4.987 along c; 5.061 along b (x lies along a, and z is normal to a and b). A field E changes the refractive index n by −n³rE/2.", "The product n³r reaches 432 pm/V, for light polarised at θ = 61° from z and φ = 123° from x, and a field at θ = 66° from z and φ = 119° from x. There n is 4.808 and r is 3.89 pm/V, of which the electrons give +0.45 pm/V and the ions +3.44. The ions' largest parts come from the vibrations at 64 cm⁻¹ (+2.72 pm/V, with its kinetic energy 51% on Bi and 48% on Te) and 64 cm⁻¹ (−1.49 pm/V, with 49% on Bi and 47% on Te).", "The ratio of n³r to the clamped permittivity along the field reaches 14.1 pm/V, for about the same light and field as r.", "Spin–orbit coupling, which this response leaves out, closes the crystal's calculated gap, and if it closes the real one these values don't hold."]}, "run_times": {"this_property": ["r²SCAN DFPT Raman tensors and χ⁽²⁾ with their ground state (10 atoms, 36 k-points, 288-point k-mesh for the density and further k-points of its own for the field's response): 69 min on 16 vCPUs (AMD EPYC).", "r²SCAN+rVV10 finite-difference Γ-point phonons with their ground state (10 atoms, 135 k-points): 5.3 min on 16 vCPUs (AMD EPYC).", "r²SCAN DFPT permittivity and Born charges with their ground state (10 atoms, 135 k-points, further k-points of its own for the field's response): 10 min on 4 vCPUs (Intel Xeon 6975P-C).", "Together these used 21 vCPU-hours."]}}